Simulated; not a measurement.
{"formula": "SrFeRuO6", "space_group": "P312", "property": "lattice thermal conductivity", "of": {"temperature_K": 300}, "method": {"name": "the phonons' Boltzmann equation with three-phonon, four-phonon and isotope scattering but none by spins, and wave-like tunnelling between branches, on forces from r²SCAN+U", "program": "The DFT code, phono3py 4.13 and FourPhonon 1.3, with our own scripts for the force constants", "known_error": "In our test of r²SCAN near 300 K on 44 crystals that are bonded in three dimensions, it lay typically 13% above single crystals' measured values and 50% above polycrystals', and one in ten was off by a factor of 2. None of those was a metal or a magnet, or held hydrogen."}, "notes": ["Fe and Ru are ordered here on sites with like surroundings, over which a real sample may mix them at random. The conductivity is the ordered model's. Scattering by disorder is left out, so the disordered alloy's may be several times lower, above all where it mixes unlike masses.", "The conductivity is a mean over directions, for the perfect lattice as it is at 0 K, whether or not that survives to this temperature.", "The force constants were fitted to the forces in 74 randomly displaced supercells, with Born charges found by perturbation theory with PBEsol+U, on the crystal as relaxed in that, with a U of 3.5 eV on Fe and 3.5 eV on Ru.", "The forces are those of the antiferromagnetic state that was calculated, at 0 K. Heat that the spins carry is left out, and so is their scattering of phonons. That scattering would lower the lattice's part, above all where the spins are disordered. In our test at 300 K, MnF₂, MnO and MnTe, and NiO and Fe₂O₃ with a U, came out at 0.7 to 1.4 times their measured conductivities, but Cr₂O₃ at 3.4 times.", "The strongest bonds set the cubic forces' share, which says little of a loosely held atom.", "The carriers' medians are weighted by the heat that each mode carries, and that of the free path needn't be the product of the other two. These medians follow whichever modes still carry the heat, so more scattering can raise them.", "The carriers' speed along a direction is only its part that way, and the figures that name no direction are of the mean.", "Branches are counted from the lowest at each wavevector.", "The phonons' mesh has 1,089 wavevectors, and a listed mode's share of the heat is that of all its equivalent wavevectors together. The modes nearest Γ also stand for the longer waves that the mesh misses, so their shares, and those of the lowest frequencies, depend on the mesh.", "Tunnelling between branches is in the conductivity, and is left out of the shares of the heat and of the medians.", "The heat capacity and the diffusivity too are the vibrations' alone.", "Wavevectors q are in the reciprocal axes of the conventional cell.", "The remaining notes are on the crystal's structure and ground state.", "r²SCAN+U can choose the wrong magnetic order, or give one to a crystal that really has none."], "caution": "The crystal's structure or ground state is in some doubt; see the notes after the results.", "structure": {"cell": {"a": 5.055, "c": 5.324}, "sites": [["Sr", "1a", 0, 0, 0], ["Fe", "1d", "1/3", "2/3", 0.5], ["Ru", "1f", "2/3", "1/3", 0.5], ["O", "6l", 0.3749, -0.0121, 0.6965]], "relaxed_in": "r²SCAN+U (U = 2.5 eV on Fe)", "starting_structure": "a calculated one from the Alexandria database"}, "values": {"conductivity_W_per_m_K": 7.4, "conductivity_by_axis_W_per_m_K": {"a": 8.9, "b": 8.9, "c": 4.3}, "isotopically_pure_conductivity_W_per_m_K": 7.4, "conductivity_in_100_nm_grains_W_per_m_K": 5.4, "conductivity_by_axis_within_one_100_nm_grain_W_per_m_K": {"a": 6.6, "b": 6.6, "c": 3.0}, "frequency_below_which_heat_is_carried_in_100_nm_grains_cm-1": {"50%": 85, "90%": 271}, "percent_of_heat_by_the_lowest_three_branches_in_100_nm_grains": 68, "lattice_thermal_diffusivity_mm2_per_s": 3.1, "isochoric_heat_capacity_MJ_per_m3_K": 2.39, "heat_carriers": {"median_free_path_nm": 23, "median_speed_km_per_s": 2.8, "median_lifetime_ps": 8.8, "percent_of_heat_capacity_that_carries_half_the_heat": 2.4}, "heat_carriers_along_the_best_direction": {"median_speed_km_per_s": 2.3, "median_lifetime_ps": 8.6, "percent_of_heat_capacity_that_carries_half_the_heat": 1.5}, "heat_carriers_along_the_worst_direction": {"median_speed_km_per_s": 1.7, "median_lifetime_ps": 11, "percent_of_heat_capacity_that_carries_half_the_heat": 0.82}, "frequency_below_which_heat_is_carried_cm-1": {"50%": 74, "90%": 208}, "percent_of_heat_by_frequency_cm-1": {"0 to 50": 25, "50 to 100": 47, "100 to 150": 9, "150 to 200": 9, "200 to 250": 3, "250 to 300": 3, "300 to 350": 3, "over 350": 2}, "percent_of_heat_by_branch": {"1": 24, "2": 24, "3": 28, "4": 3, "5": 1, "6": 6, "7 to 27": 15}, "modes_that_carry_the_most_heat": [{"branch": 3, "at": "q = (1/11, 0, 0)", "equivalent_wavevectors": 6, "frequency_cm-1": 47, "speed_km_per_s": 6.6, "lifetime_ps": 37, "percent_of_heat": 7.6}, {"branch": 1, "at": "q = (1/11, 0, 1/9)", "equivalent_wavevectors": 12, "frequency_cm-1": 30, "speed_km_per_s": 3.0, "lifetime_ps": 49, "percent_of_heat": 3.7}, {"branch": 3, "at": "q = (1/11, 0, 1/9)", "equivalent_wavevectors": 12, "frequency_cm-1": 56, "speed_km_per_s": 5.9, "lifetime_ps": 12, "percent_of_heat": 3.6}, {"branch": 3, "at": "q = (0, 0, 1/9)", "equivalent_wavevectors": 2, "frequency_cm-1": 34, "speed_km_per_s": 4.7, "lifetime_ps": 62, "percent_of_heat": 2.4}, {"branch": 2, "at": "q = (1/11, 0, 1/9)", "equivalent_wavevectors": 12, "frequency_cm-1": 30, "speed_km_per_s": 3.4, "lifetime_ps": 21, "percent_of_heat": 2.0}, {"branch": 3, "at": "q = (1/11, 1/11, 0)", "equivalent_wavevectors": 6, "frequency_cm-1": 78, "speed_km_per_s": 5.8, "lifetime_ps": 15, "percent_of_heat": 1.8}, {"branch": 3, "at": "q = (2/11, 0, 1/9)", "equivalent_wavevectors": 12, "frequency_cm-1": 92, "speed_km_per_s": 5.0, "lifetime_ps": 8.8, "percent_of_heat": 1.4}, {"branch": 2, "at": "q = (1/11, 1/11, 0)", "equivalent_wavevectors": 6, "frequency_cm-1": 42, "speed_km_per_s": 3.5, "lifetime_ps": 32, "percent_of_heat": 1.4}], "heat_capacity_weighted_anharmonic_linewidth_percent_of_frequency": 1.3, "cubic_forces_at_classical_thermal_displacements_percent_of_harmonic": 16, "four_phonon_percent_of_heat_carrying_phonons_scattering": 6, "tunnelling_percent_of_conductivity": 3}, "ground_state": {"method": "r²SCAN+U", "program": "dft", "energy_above_hull_meV_per_atom": 74, "magnetic_order": "antiferromagnetic"}, "notes_on_the_results": {"notes": ["The conductivity would be 7% higher without four-phonon scattering, and unchanged in the relaxation-time approximation.", "Our own correction for the longest sound waves, which phono3py's mesh samples poorly, gives 9% of the conductivity.", "The grains' walls are taken to scatter every phonon. The conductivity in grains includes 0.22 W/(m K) of tunnelling, which was calculated again with the walls' scattering added to the modes' widths. The values by axis within one grain include tunnelling.", "By the fitted force constants, the lowest optical mode at Γ is 125 cm⁻¹, moving the atoms mostly perpendicular to c, with 73% of its kinetic energy on Sr, 11% on O and 10% on Ru; and the lowest mode of the waves that double the cell, at L, is 50 cm⁻¹, moving the atoms mostly perpendicular to c, with 39% of its kinetic energy on Sr, 27% on O, 22% on Ru and 11% on Fe. A mode can be low because its atoms are heavy, so these shares needn't show which atom is held most loosely.", "A separate calculation of its harmonic spectrum, by frozen waves, found no imaginary mode at its own wavevectors.", "The remaining notes are on the crystal's structure and ground state.", "The crystal has moments on Ru, which has no U, and in our tests on such compounds the gap in r²SCAN+U was typically a third of HSE06's.", "The ground state leaves out spin–orbit coupling, which is strong on Ru, and can change or remove the moments, and with them the order and any gap."]}, "run_times": {"this_property": ["Drawing of randomly displaced supercells: 1 s on 4 vCPUs (AMD EPYC).", "r²SCAN+U single point, 82 runs (spin-polarised): from 15 s (54 atoms, 2×2×2 k-mesh) to 3.6 min (90 atoms, 2×2×2 k-mesh) on 16 vCPUs, summing to 62 min.", "PBEsol+U single point, 2 runs (18 atoms, spin-polarised): 13 s (48 k-points) and 41 s (256 k-points) on 4 vCPUs (AMD EPYC).", "PBEsol+U relaxation (18 atoms, 108 k-points, spin-polarised, 5 steps): 10 s on 16 vCPUs (AMD EPYC).", "PBEsol+U single point with band energies, 3 runs (18 atoms, 256 k-points, spin-polarised): from 16 s (bands at 14 k-points) to 34 s (bands at 87 k-points) on 16 vCPUs (AMD EPYC), summing to 77 s.", "PBEsol+U DFPT permittivity and Born charges with their ground state (18 atoms, 256 k-points, further k-points of its own for the field's response, spin-polarised): 75 s on 16 vCPUs (AMD EPYC).", "phono3py and FourPhonon, phonon Boltzmann transport with three-phonon scattering and randomly sampled four-phonon processes, after a fit of force constants to given forces (9 atoms, 1,089 three-phonon q-points): 5.7 min on 16 vCPUs (AMD EPYC).", "Together these used 19 vCPU-hours."]}}